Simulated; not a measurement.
{"formula": "C8H7IO4", "space_group": "Fdd2", "property": "Bader charges", "method": {"name": "r²SCAN+rVV10, with Bader's analysis of the density", "program": "our DFT code", "known_error": "In our tests on over 100 crystals, our DFT code's and VASP's mean charges of an element differed by 0.01 e in the median, and by about 0.3 e at most, in perchlorates, where our DFT code's match a calculation with all the electrons."}, "notes": ["Sites are numbered by element in the order of the structure's list, and are given only where an element's atoms differ by 0.05 e or more.", "A Bader charge is not an oxidation state: in a salt it's usually smaller, and in an alloy it also counts how the atoms share the space.", "Our own script averages the atoms' charges, and gives any maximum of the density on a bond between two like atoms of a non-metal or metalloid to those atoms.", "The values leave out spin–orbit coupling.", "The remaining notes are on the crystal's structure and ground state.", "In a crystal of molecules, the gap in r²SCAN+rVV10 was typically 35 to 45% narrower than by G₀W₀ in our tests."], "values": {"mean_charges_e": {"C": 0.48, "H": 0.1, "O": -1.17, "I": 0.19}, "charges_of_unlike_sites_e": {"C1": 0.53, "C2": -0.21, "C3": 0.93, "C4": 0.0, "C5": 1.05, "C6": 1.55, "C7": -0.04, "C8": 0.01, "H1": 0.12, "H2": 0.14, "H3": 0.05, "H4": 0.06, "H5": 0.05, "H6": 0.07, "H7": 0.19, "O1": -1.15, "O2": -1.12, "O3": -1.19, "O4": -1.23}, "mean_basin_volumes_Å3": {"C": 8.9, "H": 6.4, "O": 16.2, "I": 43.7}}, "structure": {"cell": {"a": 26.549, "b": 33.314, "c": 4.065}, "sites": [["C", "16b", 0.0094, 0.1677, 0.0015], ["C", "16b", 0.021, 0.1343, 0.1739], ["C", "16b", 0.0491, 0.2885, 0.25], ["C", "16b", 0.0647, 0.0086, 0.9285], ["C", "16b", 0.0733, 0.124, 0.2303], ["C", "16b", 0.0999, 0.2385, 0.4416], ["C", "16b", 0.1007, 0.2937, 0.1147], ["C", "16b", 0.1193, 0.0148, 0.9794], ["H", "16b", 0.019, 0.2847, 0.0697], ["H", "16b", 0.0387, 0.1865, 0.8934], ["H", "16b", 0.045, 0.0097, 0.1645], ["H", "16b", 0.0494, 0.0319, 0.7691], ["H", "16b", 0.0572, 0.479, 0.3227], ["H", "16b", 0.1006, 0.1451, 0.1169], ["H", "16b", 0.1106, 0.3184, 0.9549], ["O", "16b", 0.0386, 0.3219, 0.4557], ["O", "16b", 0.0512, 0.2531, 0.4479], ["O", "16b", 0.0875, 0.0951, 0.3882], ["O", "16b", 0.1109, 0.2087, 0.5941], ["I", "16b", 0.0354, 0.4039, 0.8445]], "relaxed_in": "r²SCAN+rVV10", "starting_structure": "a measured one from the Crystallography Open Database"}, "ground_state": {"method": "r²SCAN+rVV10", "program": "our DFT code", "energy_above_hull_meV_per_atom": 310, "magnetic_order": "none"}, "run_times": {"this_property": ["Our DFT code, r²SCAN+rVV10 single point with Bader charges (80 atoms, 81 k-points): 86 s on 16 vCPUs (Intel Xeon)."]}}